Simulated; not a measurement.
{"formula": "YVO3", "space_group": "P6_3cm", "property": "lattice thermal conductivity", "of": {"temperature_K": 300}, "method": {"name": "the phonons' Boltzmann equation with three-phonon, four-phonon and isotope scattering but none by spins, and wave-like tunnelling between branches, on forces from r²SCAN+U", "program": "The DFT code, phono3py 4.13 and FourPhonon 1.3, with our own scripts for the force constants", "known_error": "In our test of r²SCAN near 300 K on 44 crystals that are bonded in three dimensions, it lay typically 13% above single crystals' measured values and 50% above polycrystals', and one in ten was off by a factor of 2. None of those was a metal or a magnet, or held hydrogen."}, "notes": ["The conductivity is a mean over directions, for the perfect lattice as it is at 0 K, whether or not that survives to this temperature.", "The force constants were fitted to the forces in 48 randomly displaced supercells, with Born charges found by perturbation theory with PBEsol+U, on the crystal as relaxed in that, with a U of 2.4 eV on V.", "The strongest bonds set the cubic forces' share, which says little of a loosely held atom.", "The carriers' medians are weighted by the heat that each mode carries, and that of the free path needn't be the product of the other two. These medians follow whichever modes still carry the heat, so more scattering can raise them.", "Branches are counted from the lowest at each wavevector.", "The phonons' mesh has 147 wavevectors, and a listed mode's share of the heat is that of all its equivalent wavevectors together. The modes nearest Γ also stand for the longer waves that the mesh misses, so their shares, and those of the lowest frequencies, depend on the mesh.", "Tunnelling between branches is in the conductivity, and is left out of the shares of the heat and of the medians.", "The crystal is taken as perfectly ordered, and any mixing of its elements on one kind of site, as in a solid solution, would usually lower the conductivity, and greatly if their masses differ widely.", "An element's sites are numbered in the order in which the structure lists them.", "The heat capacity and the diffusivity too are the vibrations' alone.", "Wavevectors q are in the reciprocal axes of the conventional cell.", "The remaining notes are on the crystal's structure and ground state.", "In our tests on oxides, the gap in r²SCAN with a U missed measured ones by 0.5 eV on average, and was about as often too wide as too narrow.", "r²SCAN+U can choose the wrong magnetic order, or give one to a crystal that really has none."], "caution": "The crystal's structure or ground state is in some doubt; see the notes after the results.", "values": {"conductivity_W_per_m_K": 11, "conductivity_by_axis_W_per_m_K": {"a": 10, "b": 10, "c": 12}, "isotopically_pure_conductivity_W_per_m_K": 11, "conductivity_in_100_nm_grains_W_per_m_K": 6.2, "conductivity_by_axis_within_one_100_nm_grain_W_per_m_K": {"a": 5.9, "b": 5.9, "c": 6.7}, "frequency_below_which_heat_is_carried_in_100_nm_grains_cm-1": {"50%": 94, "90%": 194}, "percent_of_heat_by_the_lowest_three_branches_in_100_nm_grains": 55, "lattice_thermal_diffusivity_mm2_per_s": 4.2, "isochoric_heat_capacity_MJ_per_m3_K": 2.6, "heat_carriers": {"median_free_path_nm": 70, "median_speed_km_per_s": 3.8, "median_lifetime_ps": 16, "percent_of_heat_capacity_that_carries_half_the_heat": 0.57}, "frequency_below_which_heat_is_carried_cm-1": {"50%": 73, "90%": 149}, "percent_of_heat_by_frequency_cm-1": {"0 to 40": 21, "40 to 60": 12, "60 to 80": 26, "80 to 100": 19, "100 to 120": 9, "120 to 140": 3, "140 to 160": 2, "160 to 180": 2, "180 to 200": 2, "over 200": 5}, "percent_of_heat_by_branch": {"1": 30, "2": 22, "3": 13, "4": 7, "5": 15, "6": 0, "7 to 90": 11}, "modes_that_carry_the_most_heat": [{"branch": 5, "at": "q = (1/7, 0, 1/3)", "equivalent_wavevectors": 12, "frequency_cm-1": 97, "speed_km_per_s": 7.0, "lifetime_ps": 13, "percent_of_heat": 8.8}, {"branch": 3, "at": "q = (1/7, 0, 0)", "equivalent_wavevectors": 6, "frequency_cm-1": 62, "speed_km_per_s": 6.6, "lifetime_ps": 23, "percent_of_heat": 7.4}, {"branch": 2, "at": "q = (1/7, 0, 0)", "equivalent_wavevectors": 6, "frequency_cm-1": 38, "speed_km_per_s": 4.0, "lifetime_ps": 58, "percent_of_heat": 7.0}, {"branch": 1, "at": "q = (1/7, 0, 1/3)", "equivalent_wavevectors": 12, "frequency_cm-1": 50, "speed_km_per_s": 3.8, "lifetime_ps": 34, "percent_of_heat": 6.7}, {"branch": 1, "at": "q = (1/7, 0, 0)", "equivalent_wavevectors": 6, "frequency_cm-1": 31, "speed_km_per_s": 3.5, "lifetime_ps": 74, "percent_of_heat": 6.7}, {"branch": 2, "at": "q = (1/7, 0, 1/3)", "equivalent_wavevectors": 12, "frequency_cm-1": 50, "speed_km_per_s": 3.9, "lifetime_ps": 18, "percent_of_heat": 3.7}, {"branch": 1, "at": "q = (0, 0, 1/3)", "equivalent_wavevectors": 2, "frequency_cm-1": 39, "speed_km_per_s": 4.0, "lifetime_ps": 74, "percent_of_heat": 3.6}, {"branch": 2, "at": "q = (0, 0, 1/3)", "equivalent_wavevectors": 2, "frequency_cm-1": 39, "speed_km_per_s": 4.0, "lifetime_ps": 74, "percent_of_heat": 3.6}], "heat_capacity_weighted_anharmonic_linewidth_percent_of_frequency": 1.8, "cubic_forces_at_classical_thermal_displacements_percent_of_harmonic": 16, "four_phonon_percent_of_heat_carrying_phonons_scattering": 3, "tunnelling_percent_of_conductivity": 6}, "structure": {"cell": {"a": 6.054, "c": 11.922}, "sites": [["Y", "2a", 0, 0, 0], ["Y", "4b", "1/3", "2/3", 0.0455], ["V", "6c", 0.3353, 0, 0.2768], ["O", "2a", 0, 0, 0.2927], ["O", "4b", "1/3", "2/3", 0.2497], ["O", "6c", 0.3048, 0, 0.1071], ["O", "6c", 0.3624, 0, 0.4343]], "relaxed_in": "r²SCAN+U (U = 1 eV on V)", "starting_structure": "a calculated one from the Alexandria database"}, "ground_state": {"method": "r²SCAN+U", "program": "dft", "energy_above_hull_meV_per_atom": 112, "magnetic_order": "antiferromagnetic", "kind_of_order_is_decided_in_this_method": false}, "notes_on_the_results": {"notes": ["The forces are those of the antiferromagnetic state that was calculated, at 0 K. Its spins or orbitals then have less symmetry than the crystal, so the fit averages the force constants over their domains, and misses the harmonic forces by 3.1%. Heat that the spins carry is left out, and so is their scattering of phonons. That scattering would lower the lattice's part, above all where the spins are disordered. In our test at 300 K, MnF₂, MnO and MnTe, and NiO and Fe₂O₃ with a U, came out at 0.7 to 1.4 times their measured conductivities, but Cr₂O₃ at 3.4 times.", "The conductivity would be 3% higher without four-phonon scattering, and unchanged in the relaxation-time approximation.", "Our own correction for the longest sound waves, which phono3py's mesh samples poorly, gives 20% of the conductivity.", "The grains' walls are taken to scatter every phonon. The conductivity in grains includes 0.66 W/(m K) of tunnelling, which was calculated again with the walls' scattering added to the modes' widths. The values by axis within one grain include tunnelling.", "Tunnelling isn't calculated again for the mean values without four-phonon scattering and with one isotope of each element, but is held at 0.66 W/(m K).", "By the fitted force constants, the lowest optical mode at Γ is 91 cm⁻¹, moving the atoms mostly perpendicular to c, with 77% of its kinetic energy on Y (52% on Y2 and 25% on Y1) and 18% on O; and the lowest mode of the waves that double the cell, at A, is 57 cm⁻¹, moving the atoms mostly perpendicular to c, with 53% of its kinetic energy on Y (35% on Y2 and 18% on Y1), 24% on V and 23% on O. A mode can be low because its atoms are heavy, so these shares needn't show which atom is held most loosely.", "A separate calculation of its harmonic spectrum, by frozen waves, found no imaginary mode at its own wavevectors.", "The remaining notes are on the crystal's structure and ground state.", "The crystal lies 112 meV per atom above another structure of this formula, a measured one (COD 1531189) in space group Pnma.", "The magnetic order is undecided, since the lowest states are too close to rank with confidence.", "The gap depends on the order: in r²SCAN+U and on the same k-points, another state, with a net moment of 0.7 μB per formula unit, has a gap that is 0.09 eV narrower.", "In its magnetic order, a distortion shifts atoms by up to 0.02 Å, which is averaged out in the structure that is given."]}, "run_times": {"this_property": ["Drawing of randomly displaced supercells: 2 s on 4 vCPUs (AMD EPYC).", "r²SCAN+U single point, 52 runs (spin-polarised): from 55 s (90 atoms, 6 k-points) to 14 min (150 atoms, 6 k-points) on 16 vCPUs, summing to 2.8 h.", "PBEsol+U single point, 4 runs (30 atoms, spin-polarised): from 22 s (32 k-points) to 63 s (128 k-points) on 16 vCPUs (AMD EPYC), summing to 2.7 min.", "PBEsol+U search for the lowest filling of the orbitals (30 atoms, 9 k-points, spin-polarised, light settings): 2.1 min on 4 vCPUs (AMD EPYC).", "PBEsol+U relaxation (30 atoms, 50 k-points, spin-polarised, 7 steps): 66 s on 16 vCPUs (AMD EPYC).", "PBEsol+U single point with band energies, 3 runs (30 atoms, 96 k-points, spin-polarised): from 85 s (bands at 45 k-points) to 2.0 min (bands at 208 k-points) on 16 vCPUs, summing to 5.0 min.", "PBEsol+U DFPT permittivity and Born charges with their ground state (30 atoms, 60 k-points, further k-points of its own for the field's response, spin-polarised): 6.4 min on 16 vCPUs (AMD EPYC).", "phono3py and FourPhonon, phonon Boltzmann transport with three-phonon scattering and randomly sampled four-phonon processes, after a fit of force constants to given forces (30 atoms, 147 three-phonon q-points): 6.3 min on 16 vCPUs (AMD EPYC).", "Together these used 50 vCPU-hours."]}}